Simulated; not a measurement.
{"formula": "Cs3Bi2F9", "space_group": "P321", "property": "elastic stiffness", "method": {"name": "r²SCAN, from the stresses under small strains with the atoms relaxed, at 0 K", "program": "dft", "known_error": "In our tests of r²SCAN on semiconductors and insulators without moments, the bulk modulus was typically 6% from the measured one (167 crystals), and the shear modulus 4%, mostly too high (57)."}, "notes": ["The values leave out spin–orbit coupling.", "The remaining notes are on the crystal's structure and ground state.", "Without spin–orbit coupling, the gap in r²SCAN of a compound of Pb, Bi or Po can be far wider than the real one, as it is in PbTe and Bi₂Te₃.", "With spin–orbit coupling a gap in r²SCAN is usually too narrow, so it needn't be nearer the real one than the gap without."], "caution": "Some of these results are doubtful; see the notes after them.", "values": {"bulk_modulus_GPa": null, "shear_modulus_GPa": null, "young_modulus_GPa": null, "poisson_ratio": null, "elastically_stable": null, "elastic_constants_GPa": null, "density_g_per_cm3": 4.67}, "structure": {"cell": {"a": 7.107, "c": 8.028}, "sites": [["Cs", "1a", 0, 0, 0], ["Cs", "2d", "1/3", "2/3", 0.3727], ["Bi", "2d", "1/3", "2/3", 0.8653], ["F", "3e", 0.4095, 0, 0], ["F", "6g", 0.124, 0.7148, 0.7021]], "relaxed_in": "r²SCAN", "starting_structure": "a calculated one, made by putting other elements into a structure from the Materials Project or the Crystallography Open Database and relaxing it with the learned potential PET-OMat"}, "ground_state": {"method": "r²SCAN", "program": "dft", "energy_above_hull_meV_per_atom": 37, "magnetic_order": "none"}, "notes_on_the_results": {"notes": ["A strain of about 1% moves atoms by up to 0.48 Å, too far for the stresses to be taken as linear in it, so there are no reliable elastic constants. The crystal is very soft along that motion, or unstable. Atoms of the site F1, counting that element's sites in the structure's order, move furthest, one of them roughly along [11−1], under the strain ε₁ = −0.3%, ε₂ = −0.8%, ε₆ = −0.9% (x along a and y in the plane of a and b).", "A linear fit to the stresses all the same gives, in GPa, C₁₁ = 6.9, C₁₂ = 33.1, C₁₃ = 12.9, C₃₃ = 25.4, C₄₄ = 6.9, C₁₄ = −8.2 (atoms relaxed under strains of about 1%, x along a and y in the plane of a and b). By those the crystal would be mechanically unstable, but such a fit can't show that it is. These numbers may be far off, and don't count as results."]}, "run_times": {"this_property": ["r²SCAN relaxation in a fixed cell for the elastic constants, 4 runs (14 atoms, 4×4×4 k-mesh): from 49 s to 85 s (both of those: 9 steps) on 16 vCPUs (Intel Xeon), summing to 4.4 min."]}}